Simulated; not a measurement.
{"formula": "Sr2SnO4", "space_group": "Cmce", "property": "Raman spectrum", "method": {"name": "harmonic modes at Γ, from force constants, Born charges and Raman tensors by perturbation theory in r²SCAN, with Placzek's formula for a powder's areas at 532 nm and 300 K, off resonance", "program": "The DFT code, with our own scripts for the modes, their symmetries and their areas", "known_error": "In our tests on 40 insulators, half of 110 measured Raman lines were met within 1.4%, and nine in ten within 7%; the line of largest area was the one that is measured strongest in 8 of 10 crystals (whose spectra we took from memory), and no efficiency was set against a measured one."}, "notes": ["Strongest means of largest area. Widths aren't calculated, and a narrow line may stand taller.", "Wavevectors q are in the reciprocal axes of the conventional cell.", "The values leave out spin–orbit coupling.", "The remaining notes are on the crystal's structure and ground state.", "The gap in r²SCAN is typically 20 to 30% too narrow, by our tests."], "caution": "Some of these results are doubtful; see the notes after them.", "structure": {"cell": {"a": 5.718, "b": 12.535, "c": 5.807}, "sites": [["Sr", "8f", 0, 0.1469, 0.4873], ["Sn", "4a", 0, 0, 0], ["O", "8e", 0.25, 0.4833, 0.25], ["O", "8f", 0, 0.1628, 0.0468]], "relaxed_in": "r²SCAN", "starting_structure": "a calculated one from the Materials Project"}, "values": {"lines_allowed_by_symmetry": 18, "strongest_line_cm-1": 574, "strongest_line_percent_of_area": 68, "strongest_line_efficiency_1e-9_per_cm_per_sr": 120, "total_efficiency_1e-9_per_cm_per_sr": 170, "lines": [{"frequency_cm-1": 19, "symmetry": "B1g", "area_percent_of_strongest": null, "kinetic_energy_and_motion": "O 64%, Sr 36%"}, {"frequency_cm-1": 120, "symmetry": "B1g", "area_percent_of_strongest": 5, "kinetic_energy_and_motion": "Sr 59%, O 41%"}, {"frequency_cm-1": 124, "symmetry": "Ag", "area_percent_of_strongest": 3, "kinetic_energy_and_motion": "Sr 83%, O 17%"}, {"frequency_cm-1": 141, "symmetry": "Ag", "area_percent_of_strongest": 12, "kinetic_energy_and_motion": "O 71%, Sr 29%"}, {"frequency_cm-1": 167, "symmetry": "B3g", "area_percent_of_strongest": 2, "kinetic_energy_and_motion": "Sr 99%"}, {"frequency_cm-1": 211, "symmetry": "Ag", "area_percent_of_strongest": 7, "kinetic_energy_and_motion": "Sr 88%"}, {"frequency_cm-1": 283, "symmetry": "B3g", "area_percent_of_strongest": 4, "kinetic_energy_and_motion": "O 100%"}, {"frequency_cm-1": 359, "symmetry": "Ag", "area_percent_of_strongest": 5, "kinetic_energy_and_motion": "O 100%"}, {"frequency_cm-1": 574, "symmetry": "Ag", "area_percent_of_strongest": 100, "kinetic_energy_and_motion": "O 100%; stretches Sn–O"}, {"frequency_cm-1": 767, "symmetry": "B3g", "area_percent_of_strongest": "<1", "kinetic_energy_and_motion": "O 100%; stretches Sn–O"}], "other_lines_cm-1": [48, 125, 180, 230, 356, 395, 496], "optical_modes_by_where_symmetry_allows_them": {"Raman": "5Ag + 4B1g + 3B2g + 6B3g", "infrared": "7B1u + 6B2u + 4B3u", "neither Raman nor infrared": "4Au"}, "mean_electronic_permittivity": 3.64}, "ground_state": {"method": "r²SCAN", "program": "dft", "energy_above_hull_meV_per_atom": 0, "magnetic_order": "none"}, "notes_on_the_results": {"notes": ["Of the 18 lines, 10 are described in full, and 1 of the highest isn't listed at all. What is described has about 94% of the area, and takes in every line above 50 cm⁻¹ that has 3% of the strongest one's area or more.", "Its lines under 50 cm⁻¹ aren't counted among the strongest, in the shares or in the efficiencies. They lie close to the laser's own line, and their areas go nearly as the inverse square of an unsure frequency. As calculated, and in percent of the strongest line above 50 cm⁻¹, those areas are 4 at 19 and 6 at 48 cm⁻¹.", "The lowest frequency is too near zero to tell whether the crystal would distort, since for such a vibration a real one under 20 cm⁻¹ can't be told from an imaginary one.", "Its harmonic spectrum, by frozen waves, has a mode of 53i cm⁻¹ at the zone-boundary point q = (1, 0, 0), so the crystal may distort at 0 K, and all of this is for the undistorted structure."]}, "run_times": {"this_property": ["r²SCAN DFPT Γ-point phonons, permittivity and Born charges with their ground state (14 atoms, 48 k-points, 128-point k-mesh for the field's response in a reduced basis): 3.3 min on 16 vCPUs (AMD EPYC).", "r²SCAN DFPT Raman tensors and χ⁽²⁾ with their ground state (14 atoms, 3×3×3 k-mesh, 6×6×6 k-mesh for the field's response in a reduced basis): 95 s on one H100 GPU.", "Together these used 53 vCPU-minutes and 95 s of an H100."]}}